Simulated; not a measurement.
{"formula": "Bi3FeO7", "space_group": "P2_1", "property": "electronic permittivity and Born charges", "method": {"name": "HSE06 perturbation theory, with the ions held, on the structure from r²SCAN+U (U = 2.5 eV on Fe), in its magnetic order", "program": "dft", "known_error": "In our tests of HSE06 on 15 magnetic insulators, beside four in which it gave no value or didn't finish, the electronic permittivity was typically 6% from the measured one, and no crystal's mean error was much over 10%, except in two compounds of Eu, whose values were 20 and 51% too high."}, "notes": ["The indices and the reflectance, at normal incidence, hold well below the gap and above the vibrations, and the polarisability is by Clausius and Mossotti's relation. A single permittivity is a mean over directions, and the single index and the reflectance follow from the mean electronic permittivity. The principal indices are listed lowest first, and the birefringence is their spread.", "Tensors have x along a and y in the plane of a and b, and a Born tensor is that of the atom at its site's listed position, with a row for each direction of the field. An element's sites are numbered in the structure's order.", "The structure's stability wasn't tested in HSE06.", "The values leave out spin–orbit coupling.", "The remaining notes are on the crystal's structure and ground state.", "In our tests on oxides, the gap in r²SCAN with a U missed measured ones by 0.5 eV on average, and was about as often too wide as too narrow.", "r²SCAN+U can choose the wrong magnetic order, or give one to a crystal that really has none."], "caution": "Some of these results are doubtful; see the notes after them.", "structure": {"cell": {"a": 6.353, "b": 7.566, "c": 6.683, "beta": 107.32}, "sites": [["Bi", "2a", 0.0103, 0, 0.4937], ["Bi", "2a", 0.4432, 0.7396, 0.4327], ["Bi", "2a", 0.4515, 0.4828, 0.9815], ["Fe", "2a", 0.0138, 0.251, 0.0164], ["O", "2a", 0.0528, 0.2887, 0.308], ["O", "2a", 0.0827, 0.6959, 0.3109], ["O", "2a", 0.109, 0.5005, 0.9503], ["O", "2a", 0.3123, 0.8199, 0.0909], ["O", "2a", 0.3424, 0.2084, 0.0365], ["O", "2a", 0.3481, 0.4963, 0.6493], ["O", "2a", 0.4249, 0.01, 0.6942]], "relaxed_in": "r²SCAN+U (U = 2.5 eV on Fe)", "starting_structure": "a calculated one from the Alexandria database"}, "values": {"electronic_permittivity": 6.33, "refractive_index": 2.52, "principal_refractive_indices": [2.483, 2.525, 2.541], "birefringence": 0.058, "reflectance_below_the_gap": 0.186, "electronic_polarisability_Å3_per_formula_unit": 23.4, "electronic_permittivity_tensor": [[6.41, 0, 0.04], [0, 6.16, 0], [0.04, 0, 6.42]], "born_charges_e": [{"site": "Bi1", "mean": 4.62, "tensor": [[4.34, -0.43, -0.05], [0.12, 5.12, -0.19], [0.28, -0.54, 4.39]]}, {"site": "Bi2", "mean": 4.44, "tensor": [[4.37, 0.36, -0.42], [0.42, 4.59, -0.19], [-0.57, 0.24, 4.35]]}, {"site": "Bi3", "mean": 5.21, "tensor": [[4.47, 0.14, -0.19], [0.52, 5.74, 0.29], [-0.34, 0.25, 5.41]]}, {"site": "Fe", "mean": 4.32, "tensor": [[4.64, 1.36, -0.1], [0.21, 3.49, 0.07], [-0.1, 0.13, 4.81]]}, {"site": "O1", "mean": -2.92, "tensor": [[-1.77, 0.05, 0.59], [0.44, -3.13, -0.73], [0.74, -0.4, -3.87]]}, {"site": "O2", "mean": -2.84, "tensor": [[-3.08, -0.44, 0.26], [-0.76, -2.71, 0.63], [0.43, 0.43, -2.74]]}, {"site": "O3", "mean": -2.6, "tensor": [[-2.69, -0.1, 0.02], [0.24, -3.02, 0.13], [-0.15, 0.19, -2.1]]}, {"site": "O4", "mean": -2.49, "tensor": [[-2.61, -0.37, -0.07], [-0.64, -2.23, 0.62], [-0.17, 0.38, -2.64]]}, {"site": "O5", "mean": -2.38, "tensor": [[-2.68, 0.07, -0.01], [0.53, -2.91, 0.08], [0.22, 0.04, -1.54]]}, {"site": "O6", "mean": -2.78, "tensor": [[-3.06, 0.33, -0.36], [0.24, -2.3, 0.28], [-0.55, 0.56, -2.98]]}, {"site": "O7", "mean": -2.56, "tensor": [[-1.95, -0.5, 0.31], [-0.57, -2.64, 0.17], [0.22, 0.22, -3.09]]}]}, "ground_state": {"method": "r²SCAN+U", "program": "dft", "energy_above_hull_meV_per_atom": 63, "magnetic_order": "antiferromagnetic"}, "notes_on_the_results": {"notes": ["Those differ slightly, which adds to the error of any difference between the runs, and can by itself fail a check.", "The field's first k-mesh was too coarse, so HSE06's response is from a finer one.", "Where the gap without exact exchange is narrow or closed, as it is here, HSE06's electronic permittivity can be far off. In our test on PbS, as HSE06 relaxed it, it was 24% too low.", "The remaining notes are on the crystal's structure and ground state.", "The crystal's relaxation began in space group C222_1 with 22 atoms in the primitive cell, and didn't keep that symmetry.", "The pattern of the opposed spins is in doubt, since the order that was lowest in rougher runs seems to lack a change of structure by which the ground state gained."]}, "run_times": {"this_property": ["HSE06 single point (22 atoms, 36 k-points, spin-polarised): 1.8 min on 16 vCPUs (AMD EPYC).", "HSE06 DFPT permittivity and Born charges with their ground state (22 atoms, 36 k-points, spin-polarised): 53 min on 32 vCPUs (AMD EPYC).", "PBEsol+U single point, 3 runs (spin-polarised): from 27 s (44 atoms, 16 k-points) to 2.1 min (44 atoms, 75 k-points) on 16 vCPUs (AMD EPYC), summing to 3.4 min.", "PBEsol+U single point with band energies, 2 runs (22 atoms, 128 k-points, spin-polarised): 85 s (bands at 25 k-points) and 2.0 min (bands at 245 k-points) on 16 vCPUs.", "HSE06 DFPT permittivity and Born charges with their ground state (22 atoms, 126 k-points, further k-points of its own for the field's response, spin-polarised): 61 min on 32 vCPUs (AMD EPYC).", "Together these used 64 vCPU-hours."]}}